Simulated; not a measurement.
{"compound": "Cr(C13H19)2", "formula": "C26H38Cr", "g_per_mol": 402.6, "ligands_with_charges_guessed_from_their_bond_lengths": {"C13H19": "C=C(C)[CH-]C1=CCC2CC1C2(C)C, bound by 5 C"}, "crystal": "The start is a measured structure (at 100 K, Fecker et al., 2013, doi:10.1021/om301189g; COD 4080017). As it's used here, it's in P2_12_12_1 and is made of molecules, with 8 C26H38Cr in a primitive cell.", "method": "Plane-wave PAW DFT in VASP 6.6.1, at 520 eV, without spin–orbit coupling. rev-vdW-DF2 relaxed the crystal, with its cell and in its starting symmetry unless a mode at Γ proved clearly unstable, and the free molecule. r²SCAN-D4, r²SCAN+rVV10 and, in all but the dearest crystals, PBE0-D4 are single points on those structures. The compound is taken to stay this crystal and to evaporate whole: melting, other crystal forms, the loss of a ligand and decomposition weren't calculated, so a value doesn't show that it can be sublimed. Each molecule is in a cube that keeps it over 9 Å from its images, with a dipole correction. The crystal's k-mesh is 2×1×1 for its energies, in a primitive cell of 11.9×14.7×24.4 Å, and repeats over at least 10.5 Å for its relaxation. This crystal has no PBE0-D4, as it would probably have taken over 10 hours on the one machine of 32 CPUs that a run has. No larger or smaller molecule was tried in the vapour. Its vibrations weren't calculated, so it has no vapour pressure, and the crystal's stability is untested.", "known_errors": ["In a check against measurements, rev-vdW-DF2 met our marks for enthalpies and temperatures, but missed our mark for changes between like compounds. They're mostly halides, carbonyls, cyclopentadienyls and β-diketonates, with no amide or alkoxide. Some vibrations, single points and gases' shapes were redone after its first scores.", "On 69 measured crystals the enthalpy's mean error was 13% in rev-vdW-DF2, 13% in r²SCAN-D4, 19% in r²SCAN+rVV10 and 11% in PBE0-D4, with biases of +8%, +3%, +17% and +3%. Part of that is the measurements', as two of one compound differ by 13% on average, in the 39 that have several. In rev-vdW-DF2 the change between 92 like pairs was off by 14 kJ/mol (81% of its mean size), with the right sign in 40 of the 53 changes of 10 kJ/mol or more.", "On 29, the kelvins at which a measured pressure is reached were off by 8%, 12%, 8% and 12%, in that order of methods, and the pressures by a mean 1.0, 1.6, 1.0 and 1.7 powers of ten. For the 16 metal-organics, hypothetical packings included, log10 of the calculated pressure over the measured one averaged +1.2, +1.9, +0.1 and +2.4, and 9 M(acac)3's entropies of sublimation were 12 to 20% too high, which r²SCAN+rVV10's high enthalpies offset.", "Hypothetical packings were off by 24% in 25 enthalpies and 15% in 6 temperatures, in rev-vdW-DF2. The worst temperature, ZrBr4's, was off by -44%.", "A second DFT program, our DFT code, repeated 44 early crystals' static energies on the same structures. It differed by a mean 1.5% in r²SCAN+rVV10, but was always lower in rev-vdW-DF2: by 4 to 7% for compounds with carbon, and by up to 18% for halides.", "In small crystals, 680 eV (six tested) or finer grids (five) moved the static energies by 0.6% at most. Another 3 Å on the least vacuum and the mesh's least repeat (eleven) moved them by up to 0.3%, or 2% in SbI3. A larger cell for the vibrations moved six crystals' entropies by up to 1.6%, and their lowest optical modes by up to 7%, but in 39 whose first cell had forces of over 0.04 eV/Å it moved the entropy by up to 6%, and in 17 of those a low mode by 10 to 58%. ", "For a random 30 early molecules of over 35 atoms, a longer search of the gas's shapes, from another seed, gained at most 0.6 kJ/mol (0.3% of the static energy). "], "spin": {"net_unpaired_electrons": "2", "about": "The lowest that was found in r²SCAN, for the molecule in its starting shape. It's held in both phases, with the crystal's molecules parallel.", "others_in_kJ_per_mol_above_it": {"0": 110, "4": 190}}, "sublimation": [{"change": "Cr(C13H19)2, crystal → Cr(C13H19)2, gas", "static_energy_kJ_per_mol": {"rev-vdW-DF2": 134.4, "r²SCAN-D4": 114.4, "r²SCAN+rVV10": 137.4, "range": "23.0 kJ/mol, 18% of their mean size"}, "enthalpy_at_298_K_kJ_per_mol_guessed_as_2RT_less": {"rev-vdW-DF2": 129.4, "r²SCAN-D4": 109.4, "r²SCAN+rVV10": 132.4, "range": "23.0 kJ/mol, 19% of their mean size"}}], "parts_of_the_first_static_energy_kJ_per_mol": {"parting_the_rigid_molecules_in_rev-vdW-DF2": 138.1, "their_relaxing_in_the_gas_in_rev-vdW-DF2": -3.7, "the_D4_term_of_r²SCAN-D4": 88.8}, "in_rev-vdW-DF2": {"mean_bonds_Å": {"measured": {"Cr–C": 2.203}, "relaxed_crystal": {"Cr–C": 2.188}, "gas": {"Cr–C": 2.186}}, "crystal": {"density_g_per_cm3": 1.248, "short_contacts_between_molecules_Å": {"H···H": 1.94, "C···H": 2.66, "C···C": 3.38}, "space_group": "P2_12_12_1", "hall_symbol": "P 2ac 2ab", "cell_Å_and_degrees": [11.929, 14.749, 24.356, 90.0, 90.0, 90.0], "fractional_sites": "Cr 0.5070 0.0383 0.5407; Cr 0.3908 0.4914 0.6794; C 0.0191 0.0513 0.5770; C 0.1073 0.9637 0.5014; C 0.7989 0.8526 0.6394; C 0.8745 0.7749 0.5567; C 0.5261 0.1812 0.4327; C 0.6450 0.2324 0.5575; C 0.2426 0.0488 0.6213; C 0.6663 0.8324 0.5086; C 0.2885 0.9001 0.5779; C 0.5629 0.8269 0.5972; C 0.1930 0.9569 0.6024; C 0.6597 0.7838 0.5649; C 0.2290 0.0798 0.5609; C 0.7368 0.9060 0.5387; C 0.1288 0.0101 0.5563; C 0.7751 0.8287 0.5796; C 0.5332 0.0115 0.4539; C 0.5140 0.1286 0.6116; C 0.3567 0.9530 0.5354; C 0.5684 0.9305 0.5970; C 0.3802 0.1081 0.4912; C 0.6809 0.0657 0.5633; C 0.4786 0.0969 0.4590; C 0.6133 0.1403 0.5798; C 0.3252 0.0447 0.5262; C 0.6602 0.9708 0.5693; C 0.0964 0.6487 0.7908; C 0.0159 0.7381 0.7140; C 0.7939 0.5480 0.6354; C 0.8749 0.4602 0.7127; C 0.2623 0.2885 0.6903; C 0.3535 0.3655 0.5670; C 0.2248 0.6956 0.6614; C 0.6522 0.4779 0.7571; C 0.3306 0.6886 0.7494; C 0.6192 0.6267 0.7125; C 0.2312 0.7341 0.7204; C 0.7104 0.5654 0.7365; C 0.1580 0.6154 0.6868; C 0.6622 0.4433 0.6970; C 0.1181 0.6838 0.7329; C 0.7685 0.5062 0.6912; C 0.3948 0.3901 0.7438; C 0.3605 0.5311 0.5947; C 0.3285 0.5856 0.7430; C 0.5444 0.5761 0.6719; C 0.2202 0.4538 0.7023; C 0.5097 0.4245 0.6261; C 0.2927 0.3796 0.7142; C 0.4106 0.4434 0.5956; C 0.2374 0.5479 0.7130; C 0.5696 0.4835 0.6621; H 0.0284 0.0896 0.6154; H 0.9844 0.0979 0.5459; H 0.9559 0.9978 0.5841; H 0.0380 0.9144 0.5052; H 0.1810 0.9277 0.4854; H 0.0821 0.0139 0.4702; H 0.8044 0.7902 0.6643; H 0.7344 0.8960 0.6577; H 0.8801 0.8881 0.6433; H 0.9531 0.8136 0.5617; H 0.8660 0.7584 0.5128; H 0.8844 0.7106 0.5794; H 0.6182 0.1803 0.4317; H 0.4992 0.2436 0.4537; H 0.4973 0.1854 0.3896; H 0.5706 0.2738 0.5483; H 0.6955 0.2270 0.5199; H 0.6952 0.2701 0.5882; H 0.3284 0.0485 0.6377; H 0.1873 0.0861 0.6494; H 0.5866 0.8545 0.4904; H 0.7153 0.7955 0.4777; H 0.2533 0.8390 0.5580; H 0.3418 0.8749 0.6118; H 0.5648 0.8035 0.6404; H 0.4828 0.8019 0.5800; H 0.1421 0.9171 0.6317; H 0.6551 0.7090 0.5659; H 0.2111 0.1519 0.5525; H 0.8022 0.9421 0.5155; H 0.6160 0.0118 0.4345; H 0.4849 0.9503 0.4450; H 0.5136 0.0848 0.6478; H 0.4594 0.1878 0.6157; H 0.3876 0.9113 0.5016; H 0.5328 0.9617 0.6337; H 0.3501 0.1779 0.4952; H 0.7505 0.0821 0.5357; H 0.0820 0.7062 0.8190; H 0.1654 0.6076 0.8075; H 0.0200 0.6063 0.7914; H 0.0252 0.7665 0.6725; H 0.9989 0.7950 0.7423; H 0.9408 0.6943 0.7138; H 0.8669 0.5938 0.6387; H 0.7233 0.5870 0.6186; H 0.8154 0.4947 0.6054; H 0.9001 0.4043 0.6851; H 0.8653 0.4320 0.7542; H 0.9448 0.5092 0.7140; H 0.2143 0.2498 0.7212; H 0.3376 0.2483 0.6807; H 0.2099 0.2939 0.6533; H 0.3872 0.3589 0.5249; H 0.2632 0.3787 0.5630; H 0.3656 0.3000 0.5878; H 0.3048 0.6787 0.6415; H 0.1735 0.7367 0.6334; H 0.5668 0.4855 0.7734; H 0.7030 0.4385 0.7861; H 0.4093 0.7181 0.7332; H 0.3297 0.7048 0.7938; H 0.5698 0.6560 0.7467; H 0.6577 0.6853 0.6912; H 0.2325 0.8081 0.7261; H 0.7659 0.6025 0.7648; H 0.0936 0.5817 0.6615; H 0.6726 0.3699 0.6897; H 0.3981 0.4289 0.7819; H 0.4523 0.3321 0.7432; H 0.4105 0.5919 0.5873; H 0.2761 0.5354 0.5773; H 0.3618 0.5497 0.7787; H 0.5129 0.6191 0.6389; H 0.1501 0.4387 0.6746; H 0.5343 0.3531 0.6285"}, "gas": {"Cr(C13H19)2": {"search": "The learned potential OrbMol-v2 relaxed 24 shaken starts, with any groups turned, and no other isomer tried. DFT relaxed the shape that it has in the crystal's start, and the potential's lowest. They ended within 0.3 kJ/mol.", "ligand_atoms_at_bonding_distance": "Cr has 10 C", "dipole_D_in_r²SCAN": 0.59, "structure_Å": "Cr 0.221 0.556 0.332; C -4.460 1.946 -2.881; C -2.218 1.664 -3.908; C 1.404 -3.714 2.683; C 3.649 -3.988 1.661; C 1.931 3.441 0.328; C 0.377 2.373 3.147; C -3.272 0.488 -0.708; C 2.626 -2.118 -0.266; C -1.736 -0.781 -2.188; C 0.280 -2.887 -0.005; C -3.112 -0.107 -2.127; C 1.742 -3.344 0.064; C -2.487 1.718 -1.245; C 2.480 -1.736 1.235; C -3.060 1.362 -2.675; C 2.299 -3.278 1.529; C 2.023 1.142 -0.739; C -1.234 0.843 1.925; C -0.624 0.128 -1.668; C 0.039 -1.602 0.787; C -0.114 2.427 -0.725; C 1.135 0.145 2.262; C 1.274 2.314 -0.433; C 0.068 1.067 2.454; C -0.998 1.431 -1.244; C 1.151 -1.047 1.474; H -5.133 1.770 -2.031; H -4.399 3.036 -3.041; H -4.928 1.504 -3.776; H -2.682 1.214 -4.803; H -1.190 1.287 -3.831; H -2.163 2.752 -4.078; H 1.256 -4.807 2.656; H 0.417 -3.235 2.667; H 1.878 -3.471 3.649; H 4.122 -3.734 2.624; H 4.356 -3.726 0.862; H 3.508 -5.081 1.638; H 2.695 3.057 1.022; H 1.211 4.047 0.896; H 2.448 4.107 -0.384; H -0.212 3.198 2.717; H 1.443 2.638 3.100; H 0.094 2.295 4.211; H -2.805 -0.067 0.114; H -4.310 0.731 -0.446; H 2.222 -1.402 -0.992; H 3.657 -2.376 -0.538; H -1.501 -1.064 -3.231; H -1.782 -1.730 -1.623; H -0.381 -3.677 0.398; H -0.004 -2.769 -1.066; H -3.905 -0.765 -2.524; H 1.901 -4.283 -0.493; H -2.715 2.714 -0.831; H 3.312 -1.210 1.731; H 3.022 1.077 -0.295; H 1.955 0.675 -1.722; H -1.733 -0.118 2.055; H -1.921 1.696 1.953; H 0.332 -0.033 -2.165; H -0.959 -1.545 1.222; H -0.611 3.323 -0.336; H 2.120 0.479 2.609"}}}, "run_times": ["r²SCAN single point on a molecule, to choose its spin, in VASP, 3 runs (65 atoms): 171 to 233 s each on 16 vCPUs (AMD EPYC).", "rev-vdW-DF2 relaxation of a crystal and its cell in VASP, 3 runs (520 atoms): 9,146 to 16,286 s each on 32 vCPUs (AMD EPYC, Intel Xeon).", "single points on a crystal, up to r²SCAN+rVV10, in VASP (520 atoms): 10,417 s on 32 vCPUs (AMD EPYC).", "rev-vdW-DF2 single point on a molecule in its crystal's shape, in VASP, 2 runs (65 atoms): 1,205 to 2,712 s each on 16 vCPUs (AMD EPYC).", "a search of a molecule's shapes, with the learned potential OrbMol-v2 (65 atoms): 143 s on 8 vCPUs (Intel Xeon).", "rev-vdW-DF2 relaxation of a molecule in VASP, 2 runs (65 atoms): 3,077 to 3,635 s each on 16 vCPUs (AMD EPYC).", "single points on a molecule, up to r²SCAN+rVV10, in VASP (65 atoms): 3,062 s on 16 vCPUs (AMD EPYC).", "single points on a molecule, up to PBE0, in VASP (65 atoms): 1,855 s on 16 vCPUs (AMD EPYC)."]}